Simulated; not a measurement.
{"formula": "NbV5W6", "space_group": "Immm", "property": "orbital make-up of the electronic states", "method": {"name": "r²SCAN, with Löwdin's projections of the states", "program": "our DFT code", "known_error": "In our tests on 61 crystals, our DFT code and VASP agreed within 0.05 eV on a centre and 1 point on a share nine times in ten, but another choice of orbitals often changes a share by 10 to 60% of itself, and typically moves a centre by 0.1 eV, or by 0.3 for an early metal's d and 0.7 for a metal's p."}, "notes": ["Our DFT code projects the states on free atoms' orbitals, made orthogonal by Löwdin's method, and our own script averages over energy, so counts and shares are approximate.", "A shell's centre is the mean energy of the middle 80% of its filled states, over all its element's atoms, and its marks are the means around their 10% and 90% points. Its count includes its share of the bonds, so a formally empty shell has one too.", "Energies are from the Fermi level, and states are counted down to −17 eV. A shell may have gaps between its marks, so its centre is a mean and needn't be a level. Weight in a distant band can pull a mark far out, and the centre too.", "Densities of states are of both spins, and are converged to about 5%, except beside narrow peaks and in dips. Those at the Fermi level are averaged over about 0.1 eV, so beside a steep edge they take in its tail.", "The rest of the states lies in shells that aren't named, such as most elements' outer s, or in no orbital, as between the atoms. Most metals' empty p shells aren't projected on, so their neighbours' counts and shares take in part of that weight.", "These states are calculated without spin–orbit coupling, which would split W 5d."], "structure": {"cell": {"a": 4.381, "b": 6.196, "c": 13.108}, "sites": [["Nb", "2a", 0, 0, 0], ["V", "2d", 0.5, 0, 0.5], ["V", "4i", 0, 0, 0.333], ["V", "4j", 0.5, 0, 0.1685], ["W", "4h", 0, 0.2437, 0.5], ["W", "8l", 0, 0.2532, 0.1692]], "relaxed_in": "r²SCAN", "starting_structure": "a calculated one from the Alexandria database"}, "values": {"filled_shells": {"Nb 4d": {"electrons_per_atom": 4.4, "centre_eV": -2.35, "lower_mark_eV": -4.4, "upper_mark_eV": -0.6}, "V 3d": {"electrons_per_atom": 3.9, "centre_eV": -1.58, "lower_mark_eV": -3.7, "upper_mark_eV": -0.3}, "W 5d": {"electrons_per_atom": 5.0, "centre_eV": -2.15, "lower_mark_eV": -4.1, "upper_mark_eV": -0.5}}, "states_at_the_fermi_level_per_eV_per_atom": 0.79, "mean_states_per_eV_per_atom_in_ranges_from_the_fermi_level": {"−1.5 to 0 eV": 1.37, "−0.3 to 0 eV": 1.06, "0 to 0.3 eV": 0.55, "0 to 1.5 eV": 0.48}, "shares_at_the_fermi_level_percent": {"V 3d": 43, "W 5d": 37, "Nb 4d": 5, "the rest": 15}, "states_at_the_fermi_level_per_eV_per_atom_of_its_element": {"Nb 4d": 0.44, "V 3d": 0.82, "W 5d": 0.59}}, "ground_state": {"method": "r²SCAN", "program": "our DFT code", "energy_above_hull_meV_per_atom": 43, "magnetic_order": "none"}, "notes_on_the_results": {"notes": ["Within 1.5 eV of the Fermi level the density of states, per eV and atom and averaged over about 0.1 eV, is highest (1.76) at −0.65 eV. It stays above half of that from −2.43 to −0.03 eV, which reaches beyond those 1.5 eV. Within 1.5 eV of the Fermi level it is lowest (0.38) at +0.80 eV."]}, "run_times": {"this_property": ["Our DFT code, r²SCAN single point with density of states (12 atoms, 9×9×9 k-mesh, 16×16×16 k-mesh for the density of states): 65 s on 16 vCPUs (AMD EPYC)."]}}